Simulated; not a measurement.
{"formula": "Hf4Al3", "space_group": "P6/mmm", "property": "orbital make-up of the electronic states", "method": {"name": "r²SCAN, with Löwdin's projections of the states", "program": "our DFT code", "known_error": "In our tests on 61 crystals, our DFT code and VASP agreed within 0.05 eV on a centre and 1 point on a share nine times in ten, but another choice of orbitals often changes a share by 10 to 60% of itself, and typically moves a centre by 0.1 eV, or by 0.3 for an early metal's d and 0.7 for a metal's p."}, "notes": ["Our DFT code projects the states on free atoms' orbitals, made orthogonal by Löwdin's method, and our own script averages over energy, so counts and shares are approximate.", "A shell's centre is the mean energy of the middle 80% of its filled states, over all its element's atoms, and its marks are the means around their 10% and 90% points. Its count includes its share of the bonds, so a formally empty shell has one too.", "Energies are from the Fermi level, and states are counted down to −17 eV. A shell may have gaps between its marks, so its centre is a mean and needn't be a level. Weight in a distant band can pull a mark far out, and the centre too.", "Densities of states are of both spins, and are converged to about 5%, except beside narrow peaks and in dips. Those at the Fermi level are averaged over about 0.1 eV, so beside a steep edge they take in its tail.", "The rest of the states lies in shells that aren't named, such as most elements' outer s, or in no orbital, as between the atoms. Most metals' empty p shells aren't projected on, so their neighbours' counts and shares take in part of that weight.", "These states are calculated without spin–orbit coupling, which would split Hf 5d."], "values": {"filled_shells": {"Hf 5d": {"electrons_per_atom": 3.0, "centre_eV": -1.62, "lower_mark_eV": -4.2, "upper_mark_eV": -0.5}, "Al 3p": {"electrons_per_atom": 2.4, "centre_eV": -3.16, "lower_mark_eV": -6.8, "upper_mark_eV": -0.8}}, "states_at_the_fermi_level_per_eV_per_atom": 0.33, "mean_states_per_eV_per_atom_in_ranges_from_the_fermi_level": {"−1.5 to 0 eV": 0.91, "−0.3 to 0 eV": 0.38, "0 to 0.3 eV": 0.36, "0 to 1.5 eV": 0.61}, "shares_at_the_fermi_level_percent": {"Hf 5d": 77, "Al 3p": 12, "the rest": 11}, "states_at_the_fermi_level_per_eV_per_atom_of_its_element": {"Hf 5d": 0.44, "Al 3p": 0.096}}, "structure": {"cell": {"a": 5.339, "c": 5.405}, "sites": [["Hf", "2c", "1/3", "2/3", 0], ["Hf", "2e", 0, 0, 0.2401], ["Al", "3g", 0.5, 0, 0.5]], "relaxed_in": "r²SCAN", "starting_structure": "a calculated one from the Materials Project"}, "ground_state": {"method": "r²SCAN", "program": "our DFT code", "energy_above_hull_meV_per_atom": 0, "magnetic_order": "none"}, "notes_on_the_results": {"notes": ["Within 1.5 eV of the Fermi level the density of states, per eV and atom and averaged over about 0.1 eV, is highest (1.45) at −1.00 eV. It stays above half of that from −1.88 to −0.43 eV. Within 1.5 eV of the Fermi level it is lowest (0.33) at −0.05 eV."]}, "run_times": {"this_property": ["Our DFT code, r²SCAN single point with density of states (7 atoms, 448 k-points, 2,352-point k-mesh for the density of states): 26 s on 4 vCPUs (AMD EPYC)."]}}